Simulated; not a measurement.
{"series": "recombinative desorption, as the reaction changes (crystal: Si; face: (001)-2×1; cover of the other sites: H; site: neighbouring atoms of two dimers in one row; a guest atom: with one C atom just under the site)", "what_changes": "the reaction", "about": "These values are gathered from the members' own records, and the series may have further members that aren't given here. A pair of members is compared in the methods that have both. The methods disagree on it if two put it in opposite orders, each by more than any stated margin, and it's otherwise too close to tell if one is within that margin. Signs are counted likewise. A percentage is null where the mean size is within the margin. Agreement between methods doesn't show that they're right.", "quantities": [{"quantity": "the barrier from the lowest earlier minimum on the surface to the saddle, in eV", "methods_and_checks": ["Plane-wave PAW DFT on slabs in the DFT code, with no zero-point terms. A learned potential proposed the structures, r²SCAN+rVV10 converged them, and any other method is a single point on those. This sort of step missed our check against measurements. Against 6 measured barriers to the desorption of H₂ from Si, Ge and diamond, and of HCl and HBr from Ge, with zero-point terms added and the lowest of our mechanisms for each, r²SCAN+rVV10 was off by 0.33 eV on average (15% of their mean size), and too high in 4. On the same structures the error was 0.34 eV (15%) in HSE06-D3(BJ), 0.43 eV (19%) in rev-vdW-DF2, 0.49 eV (21%) in RPBE. Of 8 differences over 0.3 eV between those cases, r²SCAN+rVV10 had the right sign in 8, and was off by 0.63 eV (39%) on average. Most of the references rest on desorption peaks with an assumed prefactor, and are uncertain by about 15%. The largest misses, on diamond, are each for one mechanism. RPBE has no dispersion term, so can put a state that dispersion binds, as it does a large adsorbed molecule, far too high. The methods' agreement is therefore also counted without it. A value “on a cluster” is a hybrid's on the slab, corrected to the named method on a cluster that is cut from it, and so isn't independent of that hybrid's."], "members": [{"member": "Cl* + H* → HCl(g), at neighbouring atoms of two dimers in one row (Si–Cl and Si–H)", "note": "Its own record lists a doubt. Its saddle is very loose, or another motion's.", "r²SCAN+rVV10": 3.09, "HSE06-D3(BJ)": 3.08, "rev-vdW-DF2": 2.8, "RPBE": 2.68, "ωB97M-V on a cluster": 3.33}, {"member": "H* + H* → H₂(g), at neighbouring atoms of two dimers in one row (Si–H and Si–H)", "r²SCAN+rVV10": 2.71, "CCSD(T) on a cluster": 3.1, "HSE06-D3(BJ)": 2.73, "rev-vdW-DF2": 2.47, "RPBE": 2.51, "ωB97M-V": 3.29}], "agreement": {"margin": 0.03, "all methods but RPBE and ωB97M-V on a cluster and CCSD(T) on a cluster": {"on_each_member's_sign": {"agree": 2, "disagree": 0}, "on_each_pair's_order": {"agree": 1, "disagree": 0}}, "all methods": {"on_each_member's_sign": {"agree": 2, "disagree": 0}, "on_each_pair's_order": {"agree": 1, "disagree": 0}}, "HSE06-D3(BJ) against r²SCAN+rVV10": {"on_each_member's_sign": {"agree": 2, "disagree": 0}, "on_each_pair's_order": {"agree": 1, "disagree": 0}, "mean_difference": 0.005, "mean_absolute_difference_as_percent_of_the_mean_size": 0.5, "mean_absolute_difference_in_changes_between_members_as_percent_of_their_mean_size": 7.9}, "rev-vdW-DF2 against r²SCAN+rVV10": {"on_each_member's_sign": {"agree": 2, "disagree": 0}, "on_each_pair's_order": {"agree": 1, "disagree": 0}, "mean_difference": -0.265, "mean_absolute_difference_as_percent_of_the_mean_size": 9.1, "mean_absolute_difference_in_changes_between_members_as_percent_of_their_mean_size": 13.2}, "RPBE against r²SCAN+rVV10": {"on_each_member's_sign": {"agree": 2, "disagree": 0}, "on_each_pair's_order": {"agree": 1, "disagree": 0}, "mean_difference": -0.305, "mean_absolute_difference_as_percent_of_the_mean_size": 10.5, "mean_absolute_difference_in_changes_between_members_as_percent_of_their_mean_size": 55.3}}}, {"quantity": "the largest rise on the whole way from the reactants to the products, any desorption included, in eV", "methods_and_checks": ["Plane-wave PAW DFT on slabs in the DFT code, with no zero-point terms. A learned potential proposed the structures, r²SCAN+rVV10 converged them, and any other method is a single point on those. This sort of step missed our check against measurements. Against 6 measured barriers to the desorption of H₂ from Si, Ge and diamond, and of HCl and HBr from Ge, with zero-point terms added and the lowest of our mechanisms for each, r²SCAN+rVV10 was off by 0.33 eV on average (15% of their mean size), and too high in 4. On the same structures the error was 0.34 eV (15%) in HSE06-D3(BJ), 0.43 eV (19%) in rev-vdW-DF2, 0.49 eV (21%) in RPBE. Of 8 differences over 0.3 eV between those cases, r²SCAN+rVV10 had the right sign in 8, and was off by 0.63 eV (39%) on average. Most of the references rest on desorption peaks with an assumed prefactor, and are uncertain by about 15%. The largest misses, on diamond, are each for one mechanism. RPBE has no dispersion term, so can put a state that dispersion binds, as it does a large adsorbed molecule, far too high. The methods' agreement is therefore also counted without it. A value “on a cluster” is a hybrid's on the slab, corrected to the named method on a cluster that is cut from it, and so isn't independent of that hybrid's."], "members": [{"member": "Cl* + H* → HCl(g), at neighbouring atoms of two dimers in one row (Si–Cl and Si–H)", "note": "Its own record lists a doubt.", "r²SCAN+rVV10": 3.27, "HSE06-D3(BJ)": 3.29, "rev-vdW-DF2": 3.18, "RPBE": 2.79}, {"member": "H* + H* → H₂(g), at neighbouring atoms of two dimers in one row (Si–H and Si–H)", "r²SCAN+rVV10": 2.71, "CCSD(T) on a cluster": 3.1, "HSE06-D3(BJ)": 2.73, "rev-vdW-DF2": 2.47, "RPBE": 2.51, "ωB97M-V": 3.29}], "agreement": {"margin": 0.03, "all methods but RPBE and CCSD(T) on a cluster": {"on_each_member's_sign": {"agree": 2, "disagree": 0}, "on_each_pair's_order": {"agree": 1, "disagree": 0}}, "all methods": {"on_each_member's_sign": {"agree": 2, "disagree": 0}, "on_each_pair's_order": {"agree": 1, "disagree": 0}}, "HSE06-D3(BJ) against r²SCAN+rVV10": {"on_each_member's_sign": {"agree": 2, "disagree": 0}, "on_each_pair's_order": {"agree": 1, "disagree": 0}, "mean_difference": 0.02, "mean_absolute_difference_as_percent_of_the_mean_size": 0.7, "mean_absolute_difference_in_changes_between_members_as_percent_of_their_mean_size": 0.0}, "rev-vdW-DF2 against r²SCAN+rVV10": {"on_each_member's_sign": {"agree": 2, "disagree": 0}, "on_each_pair's_order": {"agree": 1, "disagree": 0}, "mean_difference": -0.165, "mean_absolute_difference_as_percent_of_the_mean_size": 5.5, "mean_absolute_difference_in_changes_between_members_as_percent_of_their_mean_size": 26.8}, "RPBE against r²SCAN+rVV10": {"on_each_member's_sign": {"agree": 2, "disagree": 0}, "on_each_pair's_order": {"agree": 1, "disagree": 0}, "mean_difference": -0.34, "mean_absolute_difference_as_percent_of_the_mean_size": 11.4, "mean_absolute_difference_in_changes_between_members_as_percent_of_their_mean_size": 50.0}}}, {"quantity": "the reaction energy, in eV", "methods_and_checks": ["Plane-wave PAW DFT on slabs in the DFT code, with no zero-point terms. A learned potential proposed the structures, r²SCAN+rVV10 converged them, and any other method is a single point on those. This sort of step missed our check against measurements. Against 6 measured barriers to the desorption of H₂ from Si, Ge and diamond, and of HCl and HBr from Ge, with zero-point terms added and the lowest of our mechanisms for each, r²SCAN+rVV10 was off by 0.33 eV on average (15% of their mean size), and too high in 4. On the same structures the error was 0.34 eV (15%) in HSE06-D3(BJ), 0.43 eV (19%) in rev-vdW-DF2, 0.49 eV (21%) in RPBE. Of 8 differences over 0.3 eV between those cases, r²SCAN+rVV10 had the right sign in 8, and was off by 0.63 eV (39%) on average. Most of the references rest on desorption peaks with an assumed prefactor, and are uncertain by about 15%. The largest misses, on diamond, are each for one mechanism. RPBE has no dispersion term, so can put a state that dispersion binds, as it does a large adsorbed molecule, far too high. The methods' agreement is therefore also counted without it. A value “on a cluster” is a hybrid's on the slab, corrected to the named method on a cluster that is cut from it, and so isn't independent of that hybrid's."], "members": [{"member": "Cl* + H* → HCl(g), at neighbouring atoms of two dimers in one row (Si–Cl and Si–H)", "note": "Its own record lists a doubt.", "r²SCAN+rVV10": 3.27, "HSE06-D3(BJ)": 3.29, "rev-vdW-DF2": 3.18, "RPBE": 2.77}, {"member": "H* + H* → H₂(g), at neighbouring atoms of two dimers in one row (Si–H and Si–H)", "r²SCAN+rVV10": 2.37, "HSE06-D3(BJ)": 2.42, "rev-vdW-DF2": 2.28, "RPBE": 2.12, "ωB97M-V": 2.79}], "agreement": {"margin": 0.03, "all methods but RPBE": {"on_each_member's_sign": {"agree": 2, "disagree": 0}, "on_each_pair's_order": {"agree": 1, "disagree": 0}}, "all methods": {"on_each_member's_sign": {"agree": 2, "disagree": 0}, "on_each_pair's_order": {"agree": 1, "disagree": 0}}, "HSE06-D3(BJ) against r²SCAN+rVV10": {"on_each_member's_sign": {"agree": 2, "disagree": 0}, "on_each_pair's_order": {"agree": 1, "disagree": 0}, "mean_difference": 0.035, "mean_absolute_difference_as_percent_of_the_mean_size": 1.2, "mean_absolute_difference_in_changes_between_members_as_percent_of_their_mean_size": 3.3}, "rev-vdW-DF2 against r²SCAN+rVV10": {"on_each_member's_sign": {"agree": 2, "disagree": 0}, "on_each_pair's_order": {"agree": 1, "disagree": 0}, "mean_difference": -0.09, "mean_absolute_difference_as_percent_of_the_mean_size": 3.2, "mean_absolute_difference_in_changes_between_members_as_percent_of_their_mean_size": 0.0}, "RPBE against r²SCAN+rVV10": {"on_each_member's_sign": {"agree": 2, "disagree": 0}, "on_each_pair's_order": {"agree": 1, "disagree": 0}, "mean_difference": -0.375, "mean_absolute_difference_as_percent_of_the_mean_size": 13.3, "mean_absolute_difference_in_changes_between_members_as_percent_of_their_mean_size": 27.8}}}]}